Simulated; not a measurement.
{"formula": "Sr2RuO4", "space_group": "I4/mmm", "property": "the elastic constants, and the bulk, shear and Young's moduli", "method": {"name": "small strains, starting from the crystal as relaxed in PBE+D3", "program": "our DFT code", "run_in": "PBE+D3", "as_run": ["Our DFT code strained the relaxed crystal, in PBE+D3."], "in_general": "The cell is strained slightly along each independent direction, its atoms are relaxed, and the elastic constants are read from the stresses, in the ground state's own method and magnetic order. The moduli are Hill's means for a dense polycrystal at 0 K. They say how a perfect crystal gives at first, and nothing of when it yields or breaks. Our DFT code, VASP or ABINIT gives the forces and stresses, and our own scripts fit the constants to them. Outside our DFT code they also relax the atoms, and they correct VASP's stress for its cutoff."}, "notes": ["Our DFT code strained the relaxed crystal, in PBE+D3."], "values": {"bulk_modulus_in_GPa": 143, "shear_modulus_in_GPa": 65, "Young's_modulus_in_GPa": 169}, "structure": {"cell": {"a": 3.854, "c": 12.785}, "sites": [["Sr", "4e", 0, 0, 0.3522], ["Ru", "2a", 0, 0, 0], ["O", "4c", 0, 0.5, 0], ["O", "4e", 0, 0, 0.1631]], "relaxed_in": "PBE+D3", "starting_structure": "a measured one from the Crystallography Open Database"}, "notes_on_the_results": {"notes": ["Elastic constants in GPa (atoms relaxed under strains of about 2%, x along a and y in the plane of a and b): C₁₁ = 243, C₁₂ = 140, C₁₃ = 72.1, C₃₃ = 244, C₄₄ = 62.6, C₆₆ = 58.6.", "A polycrystal, by Hill's mean: bulk modulus 143 GPa, shear modulus 64.9 GPa, Young's modulus 169 GPa, Poisson's ratio 0.30."]}, "run_times": {"this_calculation": ["Our DFT code, PBE+D3 relaxation in a fixed cell for the elastic constants, 4 runs (7 atoms, 18×18×18 k-mesh, 5 steps): 32 to 76 s each on 16 vCPUs (AMD EPYC), summing to 3.9 min."]}}